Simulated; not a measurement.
{"formula": "BaRh2Si2", "space_group": "I4/mmm", "property": "optical response and colour of a metal", "method": {"name": "r²SCAN", "program": "dft", "known_error": "In our tests on 21 metals, its reflectance near 633 nm missed the measured one by 4 percentage points in the median, but by 19 to 28 in copper, TiN and AuAl₂, and in an earlier test by 38 in VN."}, "notes": ["The spectrum is that of independent particles, without local fields or spin–orbit coupling. The free electrons' damping isn't calculated, but taken as 0.1 eV. The transitions between bands are smeared by 0.1 eV, and their lifetimes, which would smooth peaks and dips, are left out.", "A reflectance is a flat surface's at normal incidence, and the colour is that of its mirror reflection in daylight. They and ε are means over polarisations. The film is free-standing and has that mean ε, and the sunlight is AM1.5G. The sphere is far smaller than the wavelength, and a value for a range is a mean over photon energy. The dip is the lowest clear local minimum from 390 to 750 nm, and its place is only rough.", "The lowest plasmon is taken as the first energy at which ε₁ rises through zero with an ε₂ under 2, or under 5 if that zero is sharp. The strongest peak of energy loss can lie far higher. Over 8 eV ε₁ often grazes zero, so the plasmon can be many eV wide, and another zero could have counted. Its energy hasn't been tested against measurement."], "caution": "The crystal's structure or ground state is in some doubt; see the notes after the results.", "values": {"unscreened_plasma_energy_of_free_electrons_eV": 3.33, "least_unscreened_plasma_energy_over_polarisations_eV": 2.93, "polarisation_of_plasmon_and_onset": "along c", "lowest_plasmon_eV": 12.51, "interband_onset_eV": null, "reflectance_percent": {"450 nm": 43, "550 nm": 42, "633 nm": 51, "650 nm": 52}, "permittivity_at_633_nm": {"ε1": -1.5, "ε2": 13}, "dip_in_reflectance": {"wavelength_nm": 420, "reflectance_percent": 37}, "interband_ε2": {"0.5 eV": 25, "0.75 eV": 26, "1 eV": 19, "1.25 eV": 19, "1.5 eV": 22, "2 eV": 12, "3 eV": 10, "5 eV": 5.2}, "plasmonic_quality_−ε1/ε2_at_633_nm": 0.12, "colour_CIELAB": {"L*": 71, "a*": 6, "b*": 2, "C*": 7}, "sunlight_absorbed_by_an_opaque_piece_percent": 50, "daylight_through_a_10_nm_film_percent": 37, "width_of_hyperbolic_range_eV": 0.0, "absorption_of_a_small_sphere_in_water_um2_per_um3": {"400 to 700 nm": 19, "700 to 1350 nm": 6.4}, "mean_interband_ε2_from_800_to_2500_nm": 22}, "structure": {"cell": {"a": 4.105, "c": 12.236}, "sites": [["Ba", "2a", 0, 0, 0], ["Rh", "4d", 0, 0.5, 0.25], ["Si", "4e", 0, 0, 0.3443]], "relaxed_in": "r²SCAN", "starting_structure": "a calculated one from the Open Quantum Materials Database"}, "ground_state": {"method": "r²SCAN", "program": "dft", "energy_above_hull_meV_per_atom": 20, "magnetic_order": "none"}, "notes_on_the_results": {"notes": ["The free electrons' plasma energy is 3.33 eV (2.9 across c and 4.0 along c). The plasmon is given for light polarised along c, where the crystal conducts best. That polarisation's ε₁ first rises through zero at 1.23 eV, but with an ε₂ of 16 that is too damped to count as a plasmon. The lowest zero that is sharp, or has little loss, is the plasmon at 12.51 eV.", "Up to 8 eV, the mean ε₂ of the transitions between bands has local peaks of 26 at 0.6 eV and 23 at 1.5 eV. For light polarised along c, the ε₂ of the transitions between bands is already over 1 at 0.3 eV, the lowest energy that is looked at, so no onset is given. A clear window, in which it stays under 1 just above the plasmon, is looked for only where the plasmon lies under 5 eV.", "At 633 nm, by axis, ε is 0.55 + 14i across c and −5.6 + 10i along c. Depending on the polarisation, it reflects 47% across c and 57% along c, a contrast of 10 points.", "Between 0.5 and 5 eV, a small sphere of it in water absorbs with its most prominent peak at 2.84 eV, where its cross-section for each volume is 25 μm² per μm³ and ε is 1.4 + 6.1i for the polarisation that absorbs most. By 5 eV that cross-section has risen further, to 61. The sphere's plasmon needs ε₁ near −3.5 and a small ε₂.", "From 3.17 eV to 5.01 eV, ε₁ is negative for one polarisation and positive for another, and that is the widest of several such stretches. But to count as hyperbolic it has to be larger in size than ε₂ in both, and no such range is 0.05 eV wide. Within that stretch it comes nearest at 3.34 eV, where ε is −3.7 + 12i across c and 2.9 + 9.0i along c.", "The remaining notes are on the crystal's structure and ground state.", "The crystal lies 20 meV per atom above another structure of this formula, one from the Materials Project in space group P2_1/c."]}, "run_times": {"this_property": ["r²SCAN single point with independent-particle optics (5 atoms, 576 k-points, 73 bands, k·p interpolation between the k-points): 57 s on 4 vCPUs (Intel Xeon)."]}}